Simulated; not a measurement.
{"formula": "K2Al2O(OH)6", "space_group": "Aea2", "property": "band gap under pressure", "method": {"name": "r²SCAN, from cells of slightly less and more volume with the shape and atoms relaxed, at 0 K", "program": "dft", "known_error": "In our tests of r²SCAN on nine mostly stiff crystals without moments, the gap's dE/d ln V was on average 1.0 eV from the measured one and its dE/dP 7 meV per GPa, though a soft crystal's error per GPa can be many times that."}, "notes": ["The remaining notes are on the crystal's structure and ground state.", "The gap in r²SCAN is typically 20 to 30% too narrow, by our tests."], "structure": {"cell": {"a": 10.092, "b": 7.53, "c": 9.983}, "sites": [["K", "8b", 0.1988, 0.03, 0], ["Al", "8b", 0.0063, 0.2099, 0.263], ["O", "4a", 0, 0, 0.195], ["O", "8b", 0.0663, 0.2218, 0.429], ["O", "8b", 0.1207, 0.3338, 0.164], ["O", "8b", 0.147, 0.1769, 0.7569], ["H", "8b", 0.0086, 0.1816, 0.5002], ["H", "8b", 0.1278, 0.4578, 0.1938], ["H", "8b", 0.2257, 0.2407, 0.7262]], "relaxed_in": "r²SCAN", "starting_structure": "a calculated one from the Open Quantum Materials Database"}, "values": {"gap_slope_with_pressure_meV_per_GPa": 100, "gap_slope_with_log_volume_eV": -3.37, "least_direct_gap_slope_with_log_volume_eV": -3.37, "hydrostatic_bulk_modulus_GPa": 33.6}, "ground_state": {"method": "r²SCAN", "program": "dft", "energy_above_hull_meV_per_atom": 0, "band_gap_eV": 5.26, "magnetic_order": "none"}, "notes_on_the_results": {"notes": ["With 2% less and more volume (steps of 0.02 in ln V), and the shape and atoms relaxed, the pressure changes by +0.72 and −0.63 GPa, which is a bulk modulus of 33.6 GPa. Each 1% of volume changes a by 0.39%, b by 0.25% and c by 0.36%.", "The r²SCAN gap changes by +69 meV when squeezed and by −66 meV when stretched, so dE/d ln V is −3.37 eV and dE/dP is 100.4 meV per GPa.", "The gap stays direct, so the least direct gap has nearly the same slope."]}, "run_times": {"this_property": ["r²SCAN relaxation in a fixed cell, 4 runs (34 atoms, 96 k-points): from 51 s (1 step) to 2.1 min (4 steps) on 4 vCPUs (Intel Xeon), summing to 6.5 min.", "r²SCAN relaxation in a fixed cell, 2 runs (34 atoms, 96 k-points): 24 s (2 steps) and 29 s (3 steps) on 16 vCPUs (Intel Xeon).", "r²SCAN single point with band energies, 3 runs (34 atoms, 32 k-points, bands at 23 k-points): 11 to 13 s each on 16 vCPUs (Intel Xeon), summing to 37 s.", "Together these used 50 vCPU-minutes."]}}